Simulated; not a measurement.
{"material": "amorphous Nb₀.₅Sn₀.₅O₁.₃₇N₀.₅₉ on GaN", "family": "amorphous insulators on GaN and silicon carbide", "design": {"channel": "GaN", "host": "Sn", "guest": "Nb", "share": 0.5, "nitrogen": 0.3}, "what": "one cell of amorphous Nb₀.₅Sn₀.₅O₁.₃₇N₀.₅₉", "formula": "Nb18Sn18N22O48", "method": "Quenched from the melt with the learned potential PET-MAD, which also gave the vibrations, and relaxed with its cell in r²SCAN (our DFT code). The gap with vibrations is from one snapshot, so its difference from the gap at rest is noisy. A gap is at Γ. It passes over one filled level for every 20 anions, and up to as many empty ones that are spread over fewer than ten atoms. The optical permittivity is from r²SCAN in VASP.", "check_against_measurements": {"summary": "Barriers for holes were compared with 18 photoemission values from three groups, mostly of simple oxides on GaN. A change of insulator within one group's values was 0.63 eV off, against 1.03 eV for predicting no change, but among the metal oxides alone it was hardly better than predicting no change. Barriers for electrons failed the same check (1.6 eV off, no better than no change), and oxynitrides, the interface's own dipole and the other properties are unchecked.", "properties": {"barrier for holes": {"bar": "missed, with an error in a change of 0.63 eV, where 0.5 was allowed and predicting no change gives 1.03", "least_change_taken_as_resolved": "0.65 eV"}}, "failed": {"barrier for electrons": "an error in a change of 1.63 eV, against a bar of 0.50 and 1.60 for predicting no change"}}, "known_limit": "Against 12 measured cases on GaN and SiC, ten of this method's conduction edges were within about 0.8 eV, as often high as low. MgO's was about 3 eV too low, and that of an oxide of Al and Ti 1.5 eV too high. So a change in the barrier for electrons between insulators was no better than predicting none.", "caveats": ["By our own rule, a cell is partly crystallised if its cations' strongest Bragg peak is over half a perfect crystal's. Glassy ones have 0.15 to 0.4 of it, and some lie between.", "The hybrid's gaps of these glasses can miss those of real films by about 2 eV either way. Silica's is 9.9 eV against a measured 8.9 (Afanas'ev and Stesmans, 2000), and MgO's barriers on GaN are 2.3 eV for holes and 0.1 for electrons, against a measured 1.2 and 2.8 (Supardan and colleagues, 2019)."], "quench_ps": 15.0, "partly_crystallised": false, "gap_ev": {"r2scan": 2.293, "hse06": 3.117, "dielectric_dependent_pbe0": 3.525, "dielectric_dependent_pbe0_with_vibrations": 3.374}, "cations": {"Nb": {"anions_around": 5.5, "median_bond_angstrom": 1.988}, "Sn": {"anions_around": 4.944, "median_bond_angstrom": 2.046}}, "largest_force_left_ev_angstrom": 0.057, "structure_from_learned_potential": {"lattice_angstrom": [[11.82, 0.0, 0.0], [0.0, 11.82, 0.0], [0.0, 0.0, 11.82]], "sites_fractional": [["O", 0.5319, 0.7838, 0.4199], ["Sn", 0.1955, 0.1249, 0.1149], ["O", 0.9801, 0.7933, 0.2199], ["O", 0.8527, 0.2781, 0.1382], ["Nb", 0.0823, 0.7089, 0.31], ["Nb", 0.2952, 0.7545, 0.8184], ["Nb", 0.4937, 0.5977, 0.6613], ["Nb", 0.6896, 0.273, 0.138], ["Nb", 0.2144, 0.7549, 0.5519], ["Sn", 0.8351, 0.7946, 0.3039], ["O", 0.8318, 0.9214, 0.4162], ["N", 0.4334, 0.0737, 0.8229], ["O", 0.4749, 0.9209, 0.24], ["O", 0.6246, 0.4974, 0.6893], ["O", 0.1727, 0.1327, 0.9456], ["O", 0.3345, 0.7027, 0.6555], ["O", 0.7862, 0.4845, 0.4944], ["Sn", 0.3276, 0.5102, 0.4073], ["O", 0.8684, 0.6902, 0.6725], ["O", 0.4162, 0.4413, 0.7275], ["O", 0.8788, 0.1149, 0.588], ["N", 0.642, 0.2769, 0.5001], ["N", 0.705, 0.4291, 0.2155], ["Nb", 0.3297, 0.0642, 0.6962], ["O", 0.5121, 0.0468, 0.0267], ["N", 0.2632, 0.8918, 0.4937], ["O", 0.0739, 0.4838, 0.0443], ["O", 0.6852, 0.2467, 0.9875], ["N", 0.7095, 0.0674, 0.823], ["N", 0.5427, 0.5255, 0.0037], ["N", 0.885, 0.8536, 0.8266], ["N", 0.8548, 0.1111, 0.3014], ["Sn", 0.2717, 0.371, 0.666], ["Sn", 0.0843, 0.4103, 0.193], ["Sn", 0.0805, 0.3446, 0.474], ["O", 0.0555, 0.7234, 0.4768], ["O", 0.9775, 0.4054, 0.3306], ["N", 0.5912, 0.0284, 0.4525], ["O", 0.6531, 0.6355, 0.273], ["Sn", 0.9445, 0.0709, 0.4447], ["O", 0.2446, 0.6543, 0.4221], ["Nb", 0.9906, 0.4124, 0.7321], ["O", 0.5355, 0.3468, 0.1356], ["O", 0.9874, 0.5587, 0.8201], ["N", 0.6992, 0.8688, 0.232], ["O", 0.637, 0.1319, 0.2034], ["O", 0.0614, 0.1907, 0.4184], ["Sn", 0.7075, 0.0219, 0.3219], ["Nb", 0.3724, 0.9632, 0.9358], ["O", 0.2301, 0.3844, 0.2724], ["Sn", 0.7283, 0.0839, 0.652], ["Sn", 0.8161, 0.4883, 0.3241], ["Nb", 0.1128, 0.1864, 0.8121], ["N", 0.066, 0.3438, 0.8569], ["O", 0.1098, 0.5764, 0.2439], ["Sn", 0.858, 0.0113, 0.8887], ["Sn", 0.0055, 0.7324, 0.7999], ["O", 0.2737, 0.0705, 0.2769], ["Nb", 0.5149, 0.1711, 0.4708], ["N", 0.4556, 0.2007, 0.3238], ["N", 0.5878, 0.7275, 0.651], ["Sn", 0.5751, 0.1468, 0.9001], ["Sn", 0.4445, 0.0783, 0.1859], ["O", 0.1815, 0.4911, 0.7424], ["N", 0.2749, 0.9129, 0.809], ["N", 0.8936, 0.6416, 0.3594], ["Sn", 0.3882, 0.329, 0.2289], ["Nb", 0.556, 0.8727, 0.5586], ["O", 0.4399, 0.6222, 0.8246], ["O", 0.9723, 0.1147, 0.825], ["Nb", 0.4448, 0.4439, 0.8948], ["O", 0.0634, 0.0373, 0.1704], ["O", 0.1705, 0.0728, 0.6972], ["Sn", 0.5353, 0.6939, 0.9594], ["Nb", 0.5594, 0.7879, 0.2624], ["O", 0.2955, 0.4571, 0.9508], ["Nb", 0.7127, 0.3875, 0.6162], ["Nb", 0.1451, 0.5113, 0.9049], ["Nb", 0.5661, 0.5253, 0.1786], ["N", 0.1638, 0.6818, 0.8913], ["N", 0.8391, 0.3618, 0.7057], ["N", 0.2498, 0.387, 0.4971], ["O", 0.1997, 0.8161, 0.2676], ["Nb", 0.9332, 0.1348, 0.1627], ["O", 0.3426, 0.2141, 0.1123], ["N", 0.6323, 0.2308, 0.6201], ["Sn", 0.7363, 0.7911, 0.744], ["N", 0.4362, 0.4913, 0.275], ["N", 0.6998, 0.9159, 0.6262], ["O", 0.2803, 0.2354, 0.761], ["O", 0.8566, 0.0522, 0.0521], ["Nb", 0.2053, 0.9492, 0.3537], ["O", 0.3856, 0.1515, 0.5703], ["O", 0.5071, 0.6969, 0.137], ["O", 0.3033, 0.9946, 0.0776], ["O", 0.4495, 0.5533, 0.5187], ["O", 0.4919, 0.299, 0.896], ["O", 0.0835, 0.2979, 0.6439], ["O", 0.0145, 0.4866, 0.5669], ["Sn", 0.9168, 0.6185, 0.5305], ["O", 0.1202, 0.7746, 0.6813], ["O", 0.6758, 0.7521, 0.8969], ["O", 0.0595, 0.9578, 0.4027], ["O", 0.439, 0.9413, 0.6311], ["O", 0.0728, 0.2476, 0.1444], ["N", 0.4068, 0.8046, 0.9387]]}, "structure_after_r2scan": {"lattice_angstrom": [[11.726, 0.016, 0.228], [0.016, 11.652, 0.027], [0.228, 0.027, 12.045]], "sites_fractional": [["O", 0.5527, 0.7976, 0.4215], ["Sn", 0.1928, 0.1272, 0.1169], ["O", 0.9812, 0.7648, 0.1919], ["O", 0.8426, 0.2656, 0.1405], ["Nb", 0.0844, 0.711, 0.2976], ["Nb", 0.2941, 0.7509, 0.8187], ["Nb", 0.5004, 0.6064, 0.6628], ["Nb", 0.6808, 0.2778, 0.1382], ["Nb", 0.2151, 0.7591, 0.5472], ["Sn", 0.8624, 0.8226, 0.3047], ["O", 0.7993, 0.9198, 0.4349], ["N", 0.4393, 0.066, 0.8259], ["O", 0.4857, 0.9208, 0.2407], ["O", 0.633, 0.5093, 0.6967], ["O", 0.1753, 0.1323, 0.9503], ["O", 0.3371, 0.7066, 0.6579], ["O", 0.7839, 0.4958, 0.4877], ["Sn", 0.3517, 0.5161, 0.4238], ["O", 0.8691, 0.6968, 0.665], ["O", 0.4223, 0.4412, 0.7249], ["O", 0.8837, 0.1151, 0.5863], ["N", 0.6375, 0.2869, 0.5008], ["N", 0.7003, 0.438, 0.204], ["Nb", 0.3353, 0.0673, 0.7038], ["O", 0.5049, 0.0453, 0.0307], ["N", 0.2374, 0.9051, 0.4879], ["O", 0.0773, 0.4843, 0.0465], ["O", 0.679, 0.2496, 0.9916], ["N", 0.7188, 0.0835, 0.8303], ["N", 0.5335, 0.5254, 0.0013], ["N", 0.8847, 0.8531, 0.8235], ["N", 0.8571, 0.1001, 0.3074], ["Sn", 0.2803, 0.3654, 0.6646], ["Sn", 0.074, 0.4146, 0.1956], ["Sn", 0.1084, 0.308, 0.4611], ["O", 0.0751, 0.7005, 0.4678], ["O", 0.9404, 0.424, 0.2964], ["N", 0.5847, 0.0403, 0.4582], ["O", 0.6444, 0.6283, 0.2831], ["Sn", 0.9312, 0.0386, 0.4497], ["O", 0.2881, 0.6695, 0.4319], ["Nb", 0.9941, 0.4117, 0.716], ["O", 0.5245, 0.3492, 0.137], ["O", 0.9828, 0.553, 0.8162], ["N", 0.7149, 0.8737, 0.2336], ["O", 0.6337, 0.1328, 0.2057], ["O", 0.0908, 0.0973, 0.4304], ["Sn", 0.6977, 0.027, 0.3256], ["Nb", 0.3633, 0.9603, 0.9395], ["O", 0.2085, 0.3492, 0.273], ["Sn", 0.7317, 0.1014, 0.6614], ["Sn", 0.7967, 0.5178, 0.3158], ["Nb", 0.1166, 0.1891, 0.8194], ["N", 0.0634, 0.347, 0.8563], ["O", 0.1347, 0.5723, 0.2506], ["Sn", 0.8592, 0.0095, 0.8924], ["Sn", 0.0037, 0.7274, 0.7944], ["O", 0.2758, 0.0648, 0.2766], ["Nb", 0.5066, 0.1848, 0.4711], ["N", 0.4493, 0.2024, 0.3255], ["N", 0.5941, 0.7372, 0.6472], ["Sn", 0.5729, 0.1449, 0.9069], ["Sn", 0.4385, 0.0748, 0.1894], ["O", 0.1903, 0.4892, 0.7396], ["N", 0.2709, 0.9116, 0.8163], ["N", 0.8902, 0.6607, 0.3629], ["Sn", 0.3751, 0.3289, 0.2347], ["Nb", 0.5601, 0.8847, 0.5579], ["O", 0.4421, 0.6248, 0.8237], ["O", 0.9763, 0.1139, 0.83], ["Nb", 0.4406, 0.4438, 0.8886], ["O", 0.0665, 0.0366, 0.1895], ["O", 0.1761, 0.0717, 0.707], ["Sn", 0.5345, 0.6951, 0.9588], ["Nb", 0.5772, 0.7901, 0.2641], ["O", 0.2905, 0.4541, 0.9434], ["Nb", 0.7139, 0.3984, 0.6115], ["Nb", 0.1352, 0.5, 0.8998], ["Nb", 0.5587, 0.5245, 0.1724], ["N", 0.1553, 0.681, 0.8808], ["N", 0.8434, 0.3617, 0.6885], ["N", 0.2766, 0.3785, 0.4974], ["O", 0.1957, 0.8235, 0.2723], ["Nb", 0.93, 0.1298, 0.1652], ["O", 0.3426, 0.2121, 0.1161], ["N", 0.63, 0.2431, 0.6175], ["Sn", 0.7377, 0.7985, 0.7394], ["N", 0.4237, 0.4936, 0.2713], ["N", 0.6894, 0.9349, 0.643], ["O", 0.287, 0.236, 0.771], ["O", 0.8696, 0.0381, 0.0542], ["Nb", 0.1762, 0.9668, 0.3579], ["O", 0.3852, 0.1669, 0.5814], ["O", 0.532, 0.7008, 0.133], ["O", 0.2961, 0.9899, 0.0823], ["O", 0.4794, 0.555, 0.5202], ["O", 0.4915, 0.2981, 0.8956], ["O", 0.0997, 0.2926, 0.6483], ["O", 0.018, 0.4993, 0.5801], ["Sn", 0.9205, 0.6215, 0.5237], ["O", 0.1123, 0.7733, 0.6714], ["O", 0.6722, 0.759, 0.8901], ["O", 0.0105, 0.8984, 0.3735], ["O", 0.4273, 0.9437, 0.6211], ["O", 0.0624, 0.246, 0.1397], ["N", 0.4009, 0.8016, 0.9427]]}, "run_times": ["r²SCAN and HSE06 on the channel's crystal in our DFT code (4 atoms): 11 s on 16 vCPUs (Intel Xeon).", "melt, quench and vibrations of the glass with PET-MAD, 6 runs (106 atoms): 1,125 to 1,797 s each on 4 vCPUs (AMD EPYC, Intel Xeon).", "r²SCAN relaxation of the glass in our DFT code, 6 runs (106 atoms): 286 to 927 s each on 16 vCPUs (AMD EPYC, Intel Xeon).", "levels of the glass in our DFT code, once with HSE06 and twice with dielectric-dependent PBE0, 6 runs (106 atoms): 272 to 722 s each on 16 vCPUs (AMD EPYC, Intel Xeon).", "melt and quench of the insulator on the channel with PET-MAD, 10 runs (288 atoms): 633 to 1,055 s each on 16 vCPUs (AMD EPYC, Intel Xeon).", "r²SCAN relaxation of the stack in our DFT code, 10 runs (378 atoms): 622 to 1,658 s each on 16 vCPUs (AMD EPYC, Intel Xeon)."]}